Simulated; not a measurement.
{"formula": "ZrSiTe4", "space_group": "Cmc2_1", "property": "phonon spectrum", "method": {"name": "harmonic phonons by finite displacements in r²SCAN+rVV10", "program": "The DFT code for the forces and phonopy 4.13 for the interpolation, with our own scripts for the force constants and sums", "known_error": "In our tests of r²SCAN on insulators without moments, the highest optical frequency at Γ, without any longitudinal shift, was typically 1.3% from the measured one (91 crystals) and the entropy at 298 K 1.2% (62), with nine in ten within about 6 and 4%, but one soft polar mode was 30% too low."}, "notes": ["The force constants are from frozen waves at 6 distinct wavevectors, on a superlattice that is at least 7 Å across.", "The LO–TO splitting is from Born charges and ε∞ found by perturbation theory with r²SCAN.", "The optical frequencies at Γ are without the shift of the longitudinal modes.", "The sums over the modes are given whether or not the crystal survives to each temperature, and leave out anharmonicity and thermal expansion.", "An instability between the calculated wavevectors could be missed, as could a weak one to a uniform strain.", "The Debye temperature is that of a Debye spectrum with the same mean frequency, and can lie far from the usual one, which rests on the sound waves.", "The dispersion's lines are in the reciprocal axes of the conventional cell, and run from Γ up to the wave that doubles the primitive cell. A point with * is interpolated, which is least sure for the lowest branches, and can make a real mode imaginary. At ζ = 0 the longitudinal modes have their shift for that direction. On a superlattice under 10 Å across, a low mode with * can be off by half or more, as one was in our test of HfVGe.", "Wavevectors q are in the reciprocal axes of the conventional cell. After ≡ comes the shortest equivalent one.", "The values leave out spin–orbit coupling.", "The remaining notes are on the crystal's structure and ground state.", "Without spin–orbit coupling, a narrow gap in r²SCAN+rVV10 of a compound of Sb, Te, Hg or Tl can be too wide as well as too narrow."], "caution": "Some of these results are doubtful; see the notes after them.", "structure": {"cell": {"a": 3.977, "b": 16.096, "c": 10.984}, "sites": [["Zr", "4a", 0, 0.1546, 0], ["Si", "4a", 0, 0.2691, 0.1919], ["Te", "4a", 0, 0.1258, 0.7218], ["Te", "4a", 0, 0.2194, 0.4183], ["Te", "4a", 0, 0.3986, 0.6863], ["Te", "4a", 0, 0.4807, 0.4676]], "relaxed_in": "r²SCAN+rVV10", "starting_structure": "a calculated one from the Alexandria database"}, "values": {"has_imaginary_modes": false, "highest_frequency_cm-1": 351, "optical_frequencies_at_gamma_cm-1": [44, 50, 58, 58, 59, 68, 78, 79, 83, 88, 88, 90, 92, 95, 104, 111, 118, 120, 123, 176, 176, 179, 182, 190, 198, 223, 225, 258, 259, 294, 304, 348, 348], "highest_longitudinal_frequency_at_gamma_cm-1": 351, "frequencies_at_zone_boundary_cm-1": {"q = (1, 0, 0) ≡ (0, 1, 0)": [22, 30, 34, 44, 51, 52, 58, 61, 68, 76, 78, 80, 84, 87, 90, 91, 100, 103, 113, 118, 120, 120, 176, 176, 180, 182, 191, 198, 220, 227, 258, 259, 294, 304, 348, 350], "q = (0, 0, 1/2)": [27, 27, 28, 28, 51, 51, 65, 65, 67, 67, 80, 80, 87, 87, 91, 91, 101, 101, 115, 115, 121, 121, 176, 176, 181, 181, 195, 195, 225, 225, 258, 258, 302, 302, 348, 348], "q = (1, 0, 1/2) ≡ (0, 1, 1/2)": [29, 29, 34, 34, 60, 60, 63, 63, 65, 65, 80, 80, 86, 86, 90, 90, 101, 101, 114, 114, 120, 120, 176, 176, 182, 182, 195, 195, 223, 223, 259, 259, 301, 301, 350, 350], "q = (1/2, 1/2, 1/2)": [55, 55, 74, 74, 78, 78, 85, 85, 87, 87, 99, 99, 101, 101, 106, 106, 111, 111, 122, 122, 126, 126, 174, 174, 179, 179, 182, 182, 216, 216, 275, 275, 300, 300, 317, 317], "q = (1/2, 1/2, 0)": [55, 56, 68, 71, 78, 78, 83, 84, 92, 94, 98, 99, 100, 103, 106, 107, 107, 108, 123, 123, 127, 128, 172, 175, 178, 179, 182, 182, 213, 218, 276, 276, 298, 299, 317, 318]}, "dispersion_cm-1": {"(ζ, 0, 0)": {"ζ = 0": [0, 0, 0, 44, 50, 58, 58, 59, 70, 78, 79, 83, 88, 88, 92, 92, 95, 104, 111, 118, 120, 123, 176, 179, 182, 185, 190, 198, 223, 225, 258, 273, 294, 304, 348, 348], "ζ = 1/2*": [56, 56, 69, 71, 78, 78, 82, 84, 93, 93, 99, 99, 101, 102, 106, 107, 107, 109, 122, 123, 127, 129, 171, 176, 178, 179, 182, 182, 213, 218, 275, 276, 299, 299, 317, 318], "ζ = 1": [22, 30, 34, 44, 51, 52, 58, 61, 68, 76, 78, 80, 84, 87, 90, 91, 100, 103, 113, 118, 120, 120, 176, 176, 180, 182, 191, 198, 220, 227, 258, 259, 294, 304, 348, 350]}, "(0, ζ, 0)": {"ζ = 0": [0, 0, 0, 44, 50, 58, 58, 59, 68, 78, 80, 83, 88, 88, 90, 92, 95, 105, 111, 118, 120, 123, 176, 176, 179, 183, 190, 198, 223, 225, 258, 259, 294, 305, 348, 351], "ζ = 1/2*": [15, 19, 23, 44, 51, 57, 58, 60, 68, 77, 78, 82, 86, 88, 90, 92, 98, 104, 112, 118, 120, 122, 176, 176, 180, 182, 190, 198, 221, 227, 258, 259, 294, 305, 348, 350], "ζ = 1": [22, 30, 34, 44, 51, 52, 58, 61, 68, 76, 78, 80, 84, 87, 90, 91, 100, 103, 113, 118, 120, 120, 176, 176, 180, 182, 191, 198, 220, 227, 258, 259, 294, 304, 348, 350]}, "(0, 0, ζ)": {"ζ = 0": [0, 0, 0, 44, 51, 58, 59, 59, 68, 78, 79, 83, 88, 88, 90, 92, 95, 104, 111, 118, 120, 124, 176, 176, 180, 182, 194, 198, 223, 227, 258, 259, 297, 304, 348, 350], "ζ = 1/4*": [14, 15, 26, 39, 45, 58, 61, 62, 67, 75, 79, 82, 87, 88, 90, 92, 97, 104, 112, 118, 120, 123, 176, 176, 180, 182, 194, 197, 223, 226, 258, 259, 298, 304, 348, 349], "ζ = 1/2": [27, 27, 28, 28, 51, 51, 65, 65, 67, 67, 80, 80, 87, 87, 91, 91, 101, 101, 115, 115, 121, 121, 176, 176, 181, 181, 195, 195, 225, 225, 258, 258, 302, 302, 348, 348]}}, "density_of_states": {"bin_width_cm-1": 20, "percent_of_modes": [0, 3, 8, 11, 17, 17, 5, 0, 6, 10, 4, 2, 1, 3, 6, 2, 2, 2]}, "mean_frequency_cm-1": 145, "mean_frequency_by_element_cm-1": {"Zr": 174, "Si": 276, "Te": 105}, "debye_temperature_of_the_mean_frequency_K": 279, "widest_gap_cm-1": 38, "branch_groups": [{"branches": 22, "range_cm-1": [0, 129], "kinetic_energy_percent": {"Te": 93}}, {"branches": 6, "range_cm-1": [167, 198], "kinetic_energy_percent": {"Zr": 66, "Te": 33}}, {"branches": 2, "range_cm-1": [212, 227], "kinetic_energy_percent": {"Te": 56, "Zr": 43}}, {"branches": 4, "range_cm-1": [258, 305], "kinetic_energy_percent": {"Si": 88, "Te": 11}}, {"branches": 2, "range_cm-1": [317, 351], "kinetic_energy_percent": {"Si": 86}}], "zero_point_energy_meV_per_atom": 27.0, "vibrational_free_energy_meV_per_atom": {"50 K": 26, "100 K": 20, "200 K": -4, "298 K": -39, "600 K": -189, "1000 K": -449}, "vibrational_entropy_J_per_K_mol_atoms": {"50 K": 6.0, "100 K": 15.6, "200 K": 29.6, "298 K": 38.8, "600 K": 55.7, "1000 K": 68.4}, "isochoric_heat_capacity_J_per_K_mol_atoms": {"50 K": 10.1, "100 K": 17.5, "200 K": 22.3, "298 K": 23.7, "600 K": 24.6, "1000 K": 24.8}, "isochoric_specific_heat_at_298_K_J_per_g_K": 0.226, "mean_on_site_force_constant_N_per_m": {"Zr": 179, "Si": 134, "Te": 104}, "rms_displacement_along_one_axis_at_298_K_Å": {"Zr": 0.088, "Si": 0.1, "Te": 0.104}, "rms_displacement_along_one_axis_at_0_K_Å": {"Zr": 0.037, "Si": 0.052, "Te": 0.04}, "rms_displacement_by_axis_at_298_K_Å": {"Zr": {"a": 0.081, "b": 0.098, "c": 0.085}, "Si": {"a": 0.096, "b": 0.111, "c": 0.094}, "Te": {"a": 0.101, "b": 0.109, "c": 0.101}}}, "ground_state": {"method": "r²SCAN+rVV10", "program": "dft", "energy_above_hull_meV_per_atom": 14, "magnetic_order": "none"}, "notes_on_the_results": {"notes": ["The zone's boundary is listed only where a wave doubles the cell. The softest mode there has 81% of its kinetic energy on Te and 15% on Zr, and moves the atoms mostly along a.", "The displacements are rough, since they rest on long waves that slide layers, chains or molecules past one another."]}, "run_times": {"this_property": ["r²SCAN+rVV10 single point, 97 runs: from 14 s (12 atoms, 192 k-points) to 70 s (24 atoms, 96 k-points) on 16 vCPUs, summing to 60 min.", "r²SCAN DFPT permittivity and Born charges with their ground state (12 atoms, 120 k-points, 810-point k-mesh for the density and further k-points of its own for the field's response): 4.3 min on 16 vCPUs (Intel Xeon).", "phonopy, phonon spectrum and thermal properties from given force constants (12 atoms): 5 s on 4 vCPUs (Intel Xeon).", "phonopy, phonon density of states from given force constants (12 atoms): 2 s on 4 vCPUs (Intel Xeon).", "phonopy, phonon dispersion from given force constants (12 atoms): 1 s on 4 vCPUs (Intel Xeon).", "Together these used 17 vCPU-hours."]}}